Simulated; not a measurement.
{"formula": "NH4Gd(C2O4)2·H2O", "space_group": "P2/c", "property": "orbital make-up of the electronic states", "method": {"name": "r²SCAN+rVV10, with Löwdin's projections of the states", "program": "our DFT code", "known_error": "In our tests on 61 crystals, our DFT code and VASP agreed within 0.05 eV on a centre and 1 point on a share nine times in ten, but another choice of orbitals often changes a share by 10 to 60% of itself, and typically moves a centre by 0.1 eV, or by 0.3 for an early metal's d and 0.7 for a metal's p."}, "notes": ["Our DFT code projects the states on free atoms' orbitals, made orthogonal by Löwdin's method, and our own script averages over energy, so counts and shares are approximate.", "A shell's centre is the mean energy of the middle 80% of its filled states, over all its element's atoms, and its marks are the means around their 10% and 90% points. Its count includes its share of the bonds, so a formally empty shell has one too.", "r²SCAN puts Gd's filled 4f states about 3 eV too high, and its empty ones too low.", "Energies are from the valence-band top, and states are counted down to −12 eV. A shell may have gaps between its marks, so its centre is a mean and needn't be a level. Weight in a distant band can pull a mark far out, and the centre too.", "The shares of the highest filled and the lowest empty state are means over any states that are degenerate with them. Those within 0.3 eV can differ, since a flatter band nearby can outweigh that state.", "The rest of the states lies in shells that aren't named, such as most elements' outer s, or in no orbital, as between the atoms. Most metals' empty p shells aren't projected on, so their neighbours' counts and shares take in part of that weight.", "The d shell of Gd is wide enough to take in part of the neighbours' states, so its weight in the filled states can be too high.", "These states are calculated without spin–orbit coupling, which would split Gd 4f.", "The remaining notes are on the crystal's structure and ground state.", "The gap in r²SCAN+rVV10 is typically 20 to 30% too narrow, by our tests.", "r²SCAN+rVV10 can choose the wrong magnetic order, or give one to a crystal that really has none."], "caution": "Some of these results are doubtful; see the notes after them.", "structure": {"cell": {"a": 8.024, "b": 6.019, "c": 12.01, "beta": 131.31}, "sites": [["N", "2e", 0, 0.01, 0.25], ["H", "4g", 0.047, 0.0867, 0.7037], ["H", "4g", 0.1324, 0.1077, 0.3328], ["H", "4g", 0.3891, 0.1114, 0.1669], ["Gd", "2f", 0.5, 0.6269, 0.25], ["C", "4g", 0.0332, 0.3878, 0.9868], ["C", "4g", 0.4164, 0.4056, 0.4507], ["O", "2f", 0.5, 1.0152, 0.25], ["O", "4g", 0.1195, 0.2549, 0.6046], ["O", "4g", 0.2356, 0.3558, 0.0584], ["O", "4g", 0.3233, 0.4084, 0.3167], ["O", "4g", 0.3848, 0.2631, 0.5117]], "relaxed_in": "r²SCAN+rVV10", "starting_structure": "a calculated one from the Materials Project"}, "values": {"filled_shells": {"N 2p": {"electrons_per_atom": 4.2, "centre_eV": -7.25, "lower_mark_eV": -7.6, "upper_mark_eV": -5.7}, "H 1s": {"electrons_per_atom": 0.4, "centre_eV": -7.33, "lower_mark_eV": -7.9, "upper_mark_eV": -5.7}, "Gd 5d": {"electrons_per_atom": 1.2, "centre_eV": -3.95, "lower_mark_eV": -7.4, "upper_mark_eV": -0.9}, "Gd 4f": {"electrons_per_atom": 7.0, "centre_eV": -2.23, "lower_mark_eV": -2.5, "upper_mark_eV": -1.8}, "C 2p": {"electrons_per_atom": 1.9, "centre_eV": -6.26, "lower_mark_eV": -10.5, "upper_mark_eV": -2.7}, "O 2p": {"electrons_per_atom": 4.7, "centre_eV": -3.24, "lower_mark_eV": -7.1, "upper_mark_eV": -0.6}}, "shares_within_0.3_eV_of_the_valence_band_top_percent": {"O 2p": 79, "C 2p": 9, "N 2p": 1, "Gd 5d": 1, "H 1s": 1, "Gd 4f": 1, "the rest": 8}, "shares_within_0.3_eV_of_the_conduction_band_bottom_percent": {"C 2p": 47, "O 2p": 45, "Gd 4f": 1, "Gd 5d": 1, "H 1s": 1, "the rest": 4}, "shares_of_the_highest_filled_state_percent": {"O 2p": 79, "C 2p": 10, "N 2p": 2, "Gd 4f": 1, "H 1s": 1, "the rest": 8}, "shares_of_the_lowest_empty_state_percent": {"C 2p": 46, "O 2p": 45, "H 1s": 2, "Gd 4f": 2, "the rest": 5}, "other_spins_edge_below_the_valence_band_top_eV": 0.02, "other_spins_edge_above_the_conduction_band_bottom_eV": 0.02, "top_and_bottom_have_opposite_spins": true}, "ground_state": {"method": "r²SCAN+rVV10", "program": "our DFT code", "energy_above_hull_meV_per_atom": 41, "magnetic_order": "ferromagnetic", "kind_of_order_is_decided_in_this_method": false}, "notes_on_the_results": {"notes": ["What a shell has below the lowest energy that is counted, as in the 2s bands of N, O and F, is left out, so its count can be short. That limit may run through a band here, so the marks and centres of C 2p may depend on it.", "The remaining notes are on the crystal's structure and ground state.", "The magnetic order is undecided, since the lowest states are too close to rank with confidence."]}, "run_times": {"this_property": ["Our DFT code, r²SCAN+rVV10 single point with density of states (42 atoms, 36 k-points, 378-point k-mesh for the density of states, spin-polarised): 2.3 min on 16 vCPUs (AMD EPYC)."]}}